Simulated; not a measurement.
{"material": "amorphous W₅₀N₃₀Si₂₀", "nominal_atomic_percent": {"N": 30, "Si": 20, "W": 50}, "how_its_cells_were_made": "The learned potential PET-MAD-S 1.6 cooled 6 melts of about 100 atoms (starting temperature 3500 to 3900 K) at 76 to 87 K/ps, with its pressure corrected to DFT's, to 45% of their starting temperature, and then to 300 K in a few ps. VASP, in r²SCAN at one k-point, without spin, then relaxed each glass's atoms and volume at 0 K. Springs keep nitrogen atoms from pairing while a cell is hot, so a real melt might lose that nitrogen as gas. So fast a quench leaves more disorder than a real glass has, and the composition may really crystallise or unmix. A quench can leave far fewer Si–N bonds than a sputtered film has.", "cell": "Number 1 of 6. One cell's values scatter about the glass's.", "atoms_in_the_cell": {"N": 30, "Si": 20, "W": 50}, "structure": {"method": "A learned potential's quench, relaxed in r²SCAN by VASP.", "cubic_cell_side_angstrom": 11.061, "positions_angstrom": {"N": [[6.31, 8.32, 9.44], [7.5, 2.05, 9.07], [8.67, 6.91, 6.44], [0.33, 6.69, 3.65], [4.48, 10.17, 4.37], [9.57, 1.46, 4.17], [7.37, 4.43, 1.49], [4.3, 2.9, 3.16], [8.81, 6.36, 2.9], [10.79, 5.23, 5.79], [7.91, 9.99, 3.26], [2.53, 5.63, 0.93], [1.78, 8.47, 5.05], [6.53, 5.63, 4.31], [9.29, 2.88, 10.6], [2.82, 1.41, 4.73], [2.76, 9.19, 2.52], [1.01, 1.64, 6.6], [6.63, 9.58, 6.28], [2.76, 10.72, 7.03], [3.05, 0.82, 0.9], [10.13, 1.71, 1.68], [0.13, 4.39, 1.55], [7.88, 1.47, 6.15], [5.61, 0.68, 2.19], [9.9, 8.52, 4.36], [1.39, 2.14, 2.9], [0.51, 10.64, 3.6], [10.24, 1.19, 8.55], [8.55, 4.07, 7.13]], "Si": [[3.66, 5.93, 3.97], [5.92, 5.08, 9.37], [0.88, 3.24, 8.94], [0.34, 8.13, 0.87], [8.61, 1.97, 2.58], [4.16, 7.89, 8.45], [9.1, 9.35, 8.4], [3.23, 4.53, 6.21], [0.79, 5.96, 9.69], [5.73, 7.08, 5.0], [6.13, 1.61, 5.96], [8.63, 5.92, 1.21], [8.26, 5.68, 9.73], [1.72, 1.83, 1.26], [4.63, 3.19, 10.82], [0.29, 10.04, 10.19], [5.73, 7.97, 2.12], [7.3, 0.7, 10.41], [5.36, 3.51, 7.13], [0.14, 8.14, 7.93]], "W": [[9.0, 10.04, 11.0], [1.06, 0.23, 8.1], [3.64, 5.92, 10.23], [1.33, 5.48, 2.55], [5.25, 4.03, 4.65], [3.14, 1.7, 6.68], [0.78, 8.65, 3.16], [2.62, 1.45, 9.85], [5.42, 1.5, 8.61], [1.98, 8.23, 9.93], [4.73, 1.09, 3.99], [4.89, 0.48, 0.17], [2.29, 8.7, 6.94], [5.89, 5.77, 0.8], [3.55, 8.38, 4.17], [7.35, 7.8, 11.06], [4.87, 8.78, 10.84], [10.82, 10.82, 1.57], [7.45, 5.28, 6.18], [2.3, 10.03, 0.86], [3.27, 3.75, 8.62], [9.67, 10.42, 4.12], [10.21, 4.61, 10.84], [2.43, 3.47, 4.1], [0.73, 1.29, 4.64], [6.5, 9.9, 8.19], [7.48, 7.25, 8.1], [9.1, 2.99, 5.44], [9.71, 6.47, 4.74], [0.75, 3.68, 6.5], [9.05, 8.5, 2.29], [3.33, 7.4, 1.53], [10.69, 3.15, 3.23], [8.37, 0.71, 7.89], [6.12, 2.76, 2.01], [10.06, 5.74, 7.7], [2.22, 6.24, 7.8], [7.97, 4.44, 3.53], [3.65, 10.34, 8.95], [5.06, 5.92, 7.29], [10.8, 1.56, 10.66], [1.86, 3.96, 0.03], [9.5, 3.12, 8.55], [1.52, 6.3, 5.34], [9.97, 7.57, 10.05], [6.83, 10.14, 1.49], [4.72, 10.54, 6.41], [6.35, 9.36, 4.39], [7.32, 3.46, 10.65], [3.92, 4.48, 1.94]]}}, "density": {"method": "The volume that VASP's r²SCAN gave after the learned potential's quench.", "known_error": "Against 31 measured amorphous metals it was 3% high on average, and its root-mean-square error in a change was 9%.", "g_per_cm3": 12.5}, "resistivity": {"method": "Calculated by the Kubo–Greenwood formula, in r²SCAN without spin, by our plane-wave PAW DFT code, at 500 eV on a shifted 3×3×3 mesh. The formula's delta function is broadened to a half-width of 0.1 eV at 1/e of its height. The conductivity is averaged over the axes. The structure is VASP's relaxed one, with no thermal motion, so the temperature enters only by the Fermi function. Spin–orbit coupling, localisation beyond the cell, and a real sample's impurities, voids and surfaces are left out.", "known_error": "It narrowly missed our bar on 93 measured amorphous metals with under 40% of Mn, Fe and Co. It was about 10% low on average, and the root-mean-square error of the logarithm was 26% (32% among films), against 53% for one constant. By a split made afterwards, the 71 that are based on transition metals give 21% against 28%, with 83% of clearly different pairs in the right order, where our bar is 85%. All ten that measure over 300 µΩ cm came out at 0.4 to 0.7 of that. Only one of the 93 held nitrogen, and none was a boride or phosphide of an early transition metal.", "cautions": ["Some of these results are doubtful; see the notes after them."], "at_300_k_microohm_cm": 296.0, "at_other_broadenings_microohm_cm": {"0.05 eV": 345.0, "0.2 eV": 268.0, "0.4 eV": 260.0}, "notes_on_the_results": {"cautions": ["In this cell, the program found no broadening at which the conductivity is level at 300 K.", "The ten checked alloys that were calculated at over 200 µΩ cm came out at 0.5 to 1.4 of their measured values, and mostly too low."]}}, "density_of_states": {"method": "Our sums over the same levels, in r²SCAN without spin, by our plane-wave PAW DFT code, each broadened by exp(−x²/s²) with s = 0.15 eV, and counting both spins.", "known_error": "It wasn't checked against measurements. A measured Sommerfeld coefficient is larger than the bare one, by the electrons' coupling to vibrations and spins.", "at_the_fermi_level_per_ev_and_atom": 0.36}, "run_times": ["r²SCAN ground state and Kubo–Greenwood sums in our DFT code (100 atoms): 139 s on 16 vCPUs (AMD EPYC)."]}